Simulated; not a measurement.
{"material": "Fm-3m Ni(100) on Pm-3m HfRu(100)", "family": "joints between two conductors", "design": {"substrate": "HfRu", "film": "Ni", "fit": 1}, "method": "One abrupt interface between two stoichiometric slabs in vacuum, at 0 K, with the film strained to the substrate. Indices are on the axes of each space group's standard setting. Each crystal was relaxed beforehand in r²SCAN+rVV10 in VASP. The learned potential PET-MAD ranked its faces and endings, and with D3 chose the arrangement, and but for magnetic metals and some other magnets set the film's thinning and inner displacements and each slab's far face, which DFT holds as they are. r²SCAN+rVV10 in our DFT code (PAW, 480 eV, dipole correction) relaxed up to 6 Å on each side of the interface, and the same atoms of each slab alone, for up to three pairs of endings. The values are those of the pair with the highest work of separation less the cost of its two cuts, which is the potential's less what the bare slabs gain in DFT.", "check_against_measurements": {"summary": "The works were compared with published values for 30 pairs. The 6 pairs of solid elements, whose values rest on estimated surface energies, were 0.27 J/m² off (root mean square), but the 24 of a metal on a carbide, nitride or boride, mostly measured as liquid drops and then raised by 28% (the median by which the solid metals' calculated surface energies exceed their liquids' measured surface tensions), were 1.3 J/m² too high on average, and their differences hardly beat predicting none (1.15 against 1.26 J/m²). The work functions of 41 faces, nearly all of elements, were 0.31 eV off, and 0.11 eV too low on average. Works between other compounds, and the distance, are unchecked. About a fifth of the library was added after this comparison: most of its magnets, ordered alloys and semimetals, every crystal of over 24 atoms, and those with Pr, Nd or a noble gas.", "properties": {"work of separation": {"bar": "missed, with an error in a change of 1.18 J/m², against a bar of 0.45 and 1.44 for predicting no change", "least_change_taken_as_resolved": "1.45 J/m²"}, "contact potential": {"bar": "missed, with an error in a change of 0.41 eV, against a bar of 0.30 and 0.82 for predicting no change", "least_change_taken_as_resolved": "0.45 eV"}}}, "warnings": ["Nothing tests how far the two crystals would react in time, or whether this interface could be grown. Other faces, endings or oxygen contents can give very different values."], "substrate": {"formula": "HfRu", "space_group": "Pm-3m", "lattice_lengths_A": [3.219, 3.219, 3.219], "face": "(100)", "cells_in_the_ending": 1, "outer_planes_before_relaxing": "Hf, Ru at 1.6 Å", "on_the_relaxed_bare_face": "each element's outermost atom lies at a depth of 0.0 Å for Hf and 1.5 Å for Ru", "bare_work_function_eV": 4.4}, "film": {"formula": "Ni", "space_group": "Fm-3m", "lattice_lengths_A": [3.469, 3.469, 3.469], "face": "(100)", "cells_in_the_ending": 1, "outer_planes_before_relaxing": "Ni, Ni at 1.7 Å", "note": "The lattice lengths are the unstrained crystal's, and the bare levels the strained film's.", "bare_work_function_eV": 5.12}, "fit": "9 cells of Ni(100) on 5 of HfRu(100), with [01-1] along [012], in 51.8 Å² and 103 atoms; the film is strained by −2.2% and −2.2% in the plane and +2.4% along its normal", "values": {"work_of_separation_J_per_m2": 4.82, "shortest_distance_across_A": 2.37, "contact_potential_eV": 0.72}, "standard_errors": {}, "definitions": {"work_of_separation_J_per_m2": "The energy to part the interface into two relaxed slabs, with the film still strained.", "shortest_distance_across_A": "The shortest distance between an atom of the substrate and one of the film.", "contact_potential_eV": "The film's work function less the substrate's, on the bare faces that join."}, "search": ["the learned potential PET-MAD, with D3's dispersion, relaxed 32 placings of 2 pairs of endings, and has a work of separation of 5.54 J/m² for this one", "HfRu ends, before relaxing and in one cell of its face, in Hf, Ru at 1.6 Å", "in the search, ferromagnetic Ni kept its bulk's structure throughout"], "other_endings": ["in the same DFT with HfRu ending in Ru, Hf at 1.6 Å, which ranks 0.75 J/m² behind: contact potential +1.17 eV and work of separation 4.07 J/m², with a bare work function of 3.95 eV for HfRu and Ni–Ru nearest across (its joined cell's furthest atom, of Ni, moved 0.25 Å)"], "bonding": "shortest distance across 2.37 Å (Ni–Hf, the film's atom first); contacts within 1.17 times their covalent radii and 0.7 Å of both atoms' shortest: Ni–Hf 36.7 per nm² at 2.37–3.07 Å", "structure": {"cell_A": [[3.219, 6.439, 0.0], [-6.439, 3.219, 0.0], [0.0, 0.0, 38.4]], "symbols": "Ru Hf Ru Hf Ru Hf Ru Hf Ru Hf Ru Hf Ru Hf Ru Hf Ru Hf Ru Hf Ru Hf Ru Hf Ru Hf Ru Hf Ru Hf Ru Hf Ru Hf Ru Hf Ru Hf Ru Hf Ni Ni Ni Ni Ni Ni Ni Ni Ni Ni Ni Ni Ni Ni Ni Ni Ni Ni Ni Ni Ni Ni Ni Ni Ni Ni Ni Ni Ni Ni Ni Ni Ni Ni Ni Ni Ni Ni Ni Ni Ni Ni Ni Ni Ni Ni Ni Ni Ni Ni Ni Ni Ni Ni Ni Ni Ni Ni Ni Ni Ni Ni Ni", "substrate_atoms": 40, "positions_from_the_learned_potential_A": [[-1.61, 4.82, 7.24], [-3.22, 3.22, 8.54], [-1.61, 4.83, 10.26], [-3.22, 3.22, 11.8], [-1.61, 4.83, 13.46], [-3.22, 3.22, 15.07], [-1.61, 4.83, 16.67], [-3.11, 3.14, 18.4], [-1.61, 8.04, 7.24], [-3.22, 6.43, 8.54], [-1.61, 8.05, 10.26], [-3.22, 6.44, 11.8], [-1.61, 8.05, 13.46], [-3.22, 6.44, 15.07], [-1.62, 8.05, 16.68], [-3.29, 6.32, 18.39], [-4.83, 4.82, 7.24], [-3.22, 9.65, 8.54], [-4.83, 4.83, 10.26], [0.0, 0.0, 11.8], [-4.83, 4.83, 13.46], [-0.0, 0.0, 15.04], [-4.83, 4.82, 16.68], [-0.01, 0.01, 18.24], [1.61, 4.82, 7.24], [0.0, 3.22, 8.54], [1.61, 4.83, 10.26], [0.0, 3.22, 11.8], [1.61, 4.83, 13.46], [-0.0, 3.23, 15.07], [1.6, 4.84, 16.68], [0.07, 3.33, 18.4], [-1.61, 1.61, 7.24], [0.0, 6.43, 8.54], [-1.61, 1.61, 10.26], [0.0, 6.44, 11.8], [-1.61, 1.61, 13.46], [-0.01, 6.44, 15.07], [-1.6, 1.61, 16.68], [-0.12, 6.5, 18.4], [-1.09, 8.55, 31.16], [-2.7, 2.65, 29.38], [-1.09, 8.55, 27.6], [-2.7, 2.65, 25.83], [-1.09, 8.55, 24.05], [-2.7, 2.65, 22.28], [-1.09, 8.55, 20.5], [-3.23, 4.26, 31.16], [-1.62, 4.8, 29.38], [-3.23, 4.26, 27.6], [-1.62, 4.8, 25.83], [-3.23, 4.26, 24.05], [-1.62, 4.8, 22.28], [-3.23, 4.26, 20.5], [-2.16, 6.41, 31.16], [-0.55, 6.94, 29.38], [-2.16, 6.41, 27.6], [-0.55, 6.94, 25.83], [-2.16, 6.41, 24.05], [-0.55, 6.94, 22.28], [-2.16, 6.41, 20.5], [1.06, 7.48, 31.16], [-0.55, 1.58, 29.38], [1.06, 7.48, 27.6], [-0.55, 1.58, 25.83], [1.06, 7.48, 24.05], [-0.55, 1.58, 22.28], [1.06, 7.48, 20.5], [-1.09, 3.19, 31.16], [0.52, 3.73, 29.38], [-1.09, 3.19, 27.6], [0.52, 3.73, 25.83], [-1.09, 3.19, 24.05], [0.52, 3.73, 22.28], [-1.09, 3.19, 20.5], [-0.01, 5.34, 31.16], [1.6, 5.87, 29.38], [-0.01, 5.34, 27.6], [1.6, 5.87, 25.83], [-0.01, 5.34, 24.05], [1.6, 5.87, 22.28], [-0.01, 5.34, 20.5], [-3.23, 9.63, 31.16], [-4.84, 3.73, 29.38], [-3.23, 9.63, 27.6], [-4.84, 3.73, 25.83], [-3.23, 9.63, 24.05], [-4.84, 3.73, 22.28], [-3.23, 9.63, 20.5], [-5.38, 5.34, 31.16], [-3.77, 5.87, 29.38], [-5.38, 5.34, 27.6], [-3.77, 5.87, 25.83], [-5.38, 5.34, 24.05], [-3.77, 5.87, 22.28], [-5.38, 5.34, 20.5], [-4.31, 7.48, 31.16], [-2.7, 8.02, 29.38], [-4.31, 7.48, 27.6], [-2.7, 8.02, 25.83], [-4.31, 7.48, 24.05], [-2.7, 8.02, 22.28], [-4.31, 7.48, 20.5]], "relaxed_positions_A": [[-1.61, 4.82, 7.24], [-3.22, 3.22, 8.54], [-1.61, 4.83, 10.26], [-3.22, 3.22, 11.8], [-1.61, 4.83, 13.45], [-3.22, 3.22, 15.04], [-1.61, 4.83, 16.64], [-3.12, 3.18, 18.31], [-1.61, 8.04, 7.24], [-3.22, 6.43, 8.54], [-1.61, 8.05, 10.26], [-3.22, 6.44, 11.8], [-1.61, 8.05, 13.47], [-3.22, 6.44, 15.04], [-1.62, 8.05, 16.71], [-3.25, 6.34, 18.31], [-4.83, 4.82, 7.24], [-3.22, 9.65, 8.54], [-4.83, 4.83, 10.26], [0.0, 0.0, 11.8], [-4.83, 4.83, 13.47], [-0.0, -0.0, 15.06], [-4.84, 4.82, 16.71], [-0.01, 0.0, 18.31], [1.61, 4.82, 7.24], [0.0, 3.22, 8.54], [1.61, 4.83, 10.26], [0.0, 3.22, 11.8], [1.61, 4.83, 13.47], [0.0, 3.22, 15.04], [1.62, 4.84, 16.7], [0.03, 3.32, 18.31], [-1.61, 1.61, 7.24], [0.0, 6.43, 8.54], [-1.61, 1.61, 10.26], [0.0, 6.44, 11.8], [-1.61, 1.61, 13.46], [-0.0, 6.44, 15.04], [-1.6, 1.6, 16.7], [-0.1, 6.46, 18.31], [-1.09, 8.56, 31.08], [-2.7, 2.65, 29.3], [-1.09, 8.56, 27.53], [-2.7, 2.65, 25.75], [-1.09, 8.55, 23.99], [-2.72, 2.63, 22.2], [-1.16, 8.53, 20.25], [-3.23, 4.26, 31.08], [-1.62, 4.8, 29.3], [-3.23, 4.26, 27.53], [-1.62, 4.8, 25.75], [-3.23, 4.27, 23.98], [-1.62, 4.8, 22.24], [-3.22, 4.29, 20.51], [-2.16, 6.41, 31.08], [-0.55, 6.95, 29.3], [-2.16, 6.41, 27.53], [-0.55, 6.95, 25.75], [-2.16, 6.41, 23.98], [-0.53, 6.97, 22.2], [-2.13, 6.39, 20.51], [1.06, 7.48, 31.08], [-0.55, 1.58, 29.3], [1.06, 7.48, 27.53], [-0.55, 1.58, 25.75], [1.06, 7.49, 23.99], [-0.55, 1.61, 22.23], [1.12, 7.51, 20.29], [-1.09, 3.19, 31.08], [0.52, 3.73, 29.3], [-1.09, 3.19, 27.53], [0.52, 3.73, 25.75], [-1.09, 3.19, 23.98], [0.55, 3.7, 22.2], [-1.11, 3.2, 20.5], [-0.01, 5.34, 31.08], [1.6, 5.87, 29.3], [-0.01, 5.34, 27.53], [1.6, 5.87, 25.75], [-0.01, 5.33, 23.98], [1.57, 5.87, 22.23], [-0.03, 5.31, 20.5], [-3.23, 9.63, 31.08], [-4.84, 3.73, 29.3], [-3.23, 9.63, 27.53], [-4.84, 3.73, 25.75], [-3.23, 9.63, 23.98], [-4.82, 3.73, 22.23], [-3.24, 9.63, 20.68], [-5.38, 5.34, 31.08], [-3.77, 5.87, 29.3], [-5.38, 5.34, 27.53], [-3.77, 5.87, 25.75], [-5.37, 5.34, 23.99], [-3.79, 5.9, 22.2], [-5.35, 5.27, 20.26], [-4.31, 7.48, 31.08], [-2.7, 8.02, 29.3], [-4.31, 7.48, 27.53], [-2.7, 8.02, 25.75], [-4.31, 7.48, 23.99], [-2.69, 7.99, 22.23], [-4.33, 7.55, 20.28]], "largest_force_eV_per_A": 0.064}, "run_times": ["structure search with the learned potential PET-MAD and D3 (103 atoms): 99 s on 16 vCPUs (Intel Xeon).", "r²SCAN+rVV10 relaxation of a slab in our DFT code, 5 runs (40 to 103 atoms): 22 to 3,406 s each on 16 vCPUs (AMD EPYC, Intel Xeon).", "r²SCAN+rVV10 single point of a slab in our DFT code, 2 runs (103 atoms): 641 to 1,547 s each on 60 vCPUs (AMD EPYC).", "r²SCAN+rVV10 single point of a slab in our DFT code, 3 runs (40 to 63 atoms): 30 to 305 s each on 16 vCPUs (AMD EPYC)."]}